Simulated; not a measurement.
{"formula": "Ca2Rh3ZnGe4", "space_group": "P-4m2", "property": "relaxed structure and formation energy", "method": {"name": "r²SCAN", "program": "dft", "known_error": "On alloys and other crystals with few anions or none in our tests, it missed measured formation enthalpies by 0.05 eV per atom and volumes by 1.5% on average. Its competing phases and elements may have used any of our builds. Put on one zero, their energies agreed within 0.13 meV per atom in nine of ten, but about one magnetic run in fifty ended in another state."}, "notes": ["A learned potential took the relaxation's first steps, and DFT finished it. No distortion of lower symmetry was looked for, except any that an order of spins or orbitals brings, so the crystal may be unstable against one.", "The hull is built from a list of measured and predicted phases of these elements, in the same method. Most of those were relaxed by a learned potential and then loosely by DFT, which in a few left the potential's cell as it was.", "In our tests the cohesive energies of 22 transition metals missed by 0.4 eV per atom on average, and a compound carries its elements' errors in proportion.", "The states at the Fermi level are averaged over about 0.1 eV.", "A label such as Rh1 counts that element's sites, in the structure's order.", "The formation energy is relative to fcc Ca, fcc Rh, hcp Zn and diamond Ge.", "Our list of phases has no other structure of this formula, so none was compared."], "structure": {"cell": {"a": 4.178, "c": 10.366}, "sites": [["Ca", "2g", 0, 0.5, 0.2536], ["Rh", "1a", 0, 0, 0], ["Rh", "2g", 0, 0.5, 0.6261], ["Zn", "1b", 0.5, 0.5, 0], ["Ge", "1c", 0.5, 0.5, 0.5], ["Ge", "1d", 0, 0, 0.5], ["Ge", "2g", 0, 0.5, 0.8629]], "relaxed_in": "r²SCAN", "before_relaxation": {"source": "a calculated one from the Alexandria database", "space_group": "P-4m2", "cell": {"a": 4.217, "c": 10.45}, "sites": [["Ca", "2g", 0, 0.5, 0.2533], ["Rh", "1a", 0, 0, 0], ["Rh", "2g", 0, 0.5, 0.6263], ["Zn", "1b", 0.5, 0.5, 0], ["Ge", "1c", 0.5, 0.5, 0.5], ["Ge", "1d", 0, 0, 0.5], ["Ge", "2g", 0, 0.5, 0.8629]]}}, "values": {"formation_energy_eV_per_atom": -0.634, "energy_above_hull_meV_per_atom": 114, "cohesive_energy_eV_per_atom": 4.38, "band_gap_eV": 0.0, "states_at_fermi_level_per_eV_per_atom": 0.57, "unenhanced_sommerfeld_coefficient_mJ_per_K2_per_mol_of_atoms": 1.35, "density_g_per_cm3": 6.83, "volume_Å3_per_atom": 18.1, "magnetic_order": "none", "dimensions_of_bonding": 3, "is_polar": false, "nearest_neighbours_Å": {"Rh–Ge": 2.45, "Zn–Ge": 2.53, "Ca–Ge": 3.19}, "neighbours": {"Ca": "8 Ge (4 at 3.19 and 4 at 3.30 Å), 6 Rh (4 at 3.21 and 2 at 3.36 Å) and 2 Zn at 3.36 Å", "Rh1": "4 Ge at 2.53 Å, 4 Zn at 2.95 Å and 4 Ca at 3.36 Å", "Rh2": "5 Ge (1 at 2.45 and 4 at 2.46 Å) and 4 Ca at 3.21 Å", "Zn": "4 Ge at 2.53 Å, 4 Rh at 2.95 Å and 4 Ca at 3.36 Å", "Ge1 and Ge2": "4 Rh at 2.46 Å, 4 Ge at 2.95 Å and 4 Ca at 3.30 Å [distorted cuboctahedron]", "Ge3": "3 Rh (1 at 2.45 and 2 at 2.53 Å), 2 Zn at 2.53 Å and 4 Ca at 3.19 Å"}, "shortest_distances_of_other_pairs_Å": {"Rh–Rh": 3.95}, "lowest_mixture_of_other_formulas": [{"formula": "CaRh2Ge2", "space_group": "I4/mmm", "share_of_atoms": 0.729, "formation_energy_eV_per_atom": -0.867, "structure_is_from": "the Materials Project"}, {"formula": "CaZnGe", "space_group": "P6_3/mmc", "share_of_atoms": 0.163, "formation_energy_eV_per_atom": -0.624, "structure_is_from": "the Materials Project"}, {"formula": "Rh2Zn11", "space_group": "I-43m", "share_of_atoms": 0.054, "formation_energy_eV_per_atom": -0.275, "structure_is_from": "the Materials Project"}, {"formula": "Ge", "share_of_atoms": 0.054}], "energy_above_that_mixture_meV_per_atom": 114}, "notes_on_the_results": {"notes": ["No lower state came from starting with parallel or opposed spins."]}, "run_times": {"relaxation_and_ground_state": ["The learned potential PET-MAD, first guess at the structure, which DFT may not use (10 atoms): 15 s on 4 vCPUs (AMD EPYC).", "r²SCAN single point, 8 runs (10 atoms): from 7 s (200 k-points, light settings) to 29 s (64 k-points, spin-polarised) on 4 vCPUs, summing to 2.3 min.", "r²SCAN single point, 3 runs (20 atoms, spin-polarised, light settings): from 25 s (98 k-points) to 74 s (128 k-points) on 16 vCPUs (Intel Xeon), summing to 2.2 min.", "r²SCAN relaxation (10 atoms, 200 k-points, 5 steps): 13 s on 4 vCPUs (AMD EPYC).", "r²SCAN relaxation (10 atoms, 486 k-points, 5 steps): 24 s on 16 vCPUs (Intel Xeon).", "r²SCAN single point with band energies (10 atoms, 256 k-points, bands at 126 k-points): 33 s on 16 vCPUs (Intel Xeon).", "Together these used 61 vCPU-minutes."]}}